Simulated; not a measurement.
{"capacitor": "A film of polar (Pca2₁) Hf₀.₅Zr₀.₅O₂ (111), 6 cation planes thick, at the polar bulk's lattice, between Ru(0001) electrodes, with Ta in place of all the outermost cations and 1/2 O added for each outermost cation at the top face", "model": "It's a periodic stack at 0 K, which starts as one domain with abrupt, coherent interfaces, though the search may move their outermost anions. One slab of the electrode joins the film's top to the next image's bottom, which shorts the capacitor. The cell's area is 45.3 Å², each plane has 4 of the film's cations, and the electrodes are strained onto it. The alloy is one ordered arrangement, with the same composition in every layer, so its gap can differ from a random alloy's. Unless a change is named, the film starts stoichiometric, with each face ending in a whole plane of O, one for each outermost cation. Its polar axis is at about 55° to its normal. Polarisation is counted from the cubic fluorite's, with every O kept between its two planes of cations.", "method": "Plane-wave PAW DFT in VASP 6.6.1 at 520 eV, with 4 irreducible k-points, Gaussian smearing of 0.15 eV and no spin. For each face the learned potential PET-MAD proposed structures, from a basin-hopping search of the registry and the outermost atoms' places, at one orientation of the electrode. Where it found several low ones, they were ranked by three DFT steps each, in a film of 4 cation planes whose middle was held as in the bulk. The whole stack's atoms and its third cell vector were then relaxed in r²SCAN+rVV10, with PET-MAD proposing the steps. Every other method is a single point on that structure. A barrier is the distance from the Fermi level to the film's band edge, extrapolated to its outermost cations along the straight line of the electrostatic potential at its middle's atoms, whose slope is the field. In a polar (001) fluorite that line is fitted with a tail from each face, which falls to 31% a plane, so its field is the one that the middle would have without the faces' distortions. r²SCAN+rVV10's edges are those of a crystal that repeats the film's middle, on a Γ-centred mesh and without spin–orbit coupling. Each other method's edges are those, moved by its difference from r²SCAN+rVV10 in the bulk. r²SCAN+rVV10, PBEsol, LDA and RPBE, whose gaps are too small, are each self-consistent in the whole stack, as is TASK, whose gap is wider. The values with HSE06's edges keep r²SCAN+rVV10's potential and Fermi level in the stack. The polarisation is the Berry phase of the crystal that repeats the middle, and the displacement field adds the electrons' response to the film's field, by PBEsol's optical permittivity. A layer's offset is null where it lacks a fifth or more of the bulk's anions. A contact is a pair within 1.2 times the sum of its covalent radii, and isn't a bond where anions lie between two metals.", "known_errors": "These ideal interfaces miss our marks against measured ones, which are rough, oxidised and full of defects. Our 52 barriers with HSE06's edges are a mean of 0.6 eV (28%) off, counting three that we couldn't calculate as wholly wrong, and their changes between electrodes 0.47 eV (94%), with 71% of signs right. In GaN the Fermi level always came out too near the valence band, by up to 1.2 eV. In our own tests, HSE06 in the whole stack differed from its edges alone by a mean of 0.15 eV, and by up to 0.7 (25%). An electrode twice as thick moved two stacks' barriers by up to 0.07 eV (3%), and Quantum ESPRESSO matched VASP's PBEsol barriers to a mean of 0.01 eV (under 1%). The barriers' changes on switching also miss our mark. Eight are a mean of 0.7 eV (130%) from measured ones, which is worse than guessing no change. SrRuO₃'s screening length on BaTiO₃ is 2.1 and 3.4 times two measured ones. An electrode twice as thick moved two stacks' changes by 0.05 eV (14 and 10%). The four built-in voltages that we checked against measurements were a mean of 1.3 V (about 190%) off, and two had the wrong sign. These energies have no measured values to be checked against. Faces of nearly the same energy can have very different barriers, and the search can miss a lower one. Between HfO₂, Hf₀.₅Zr₀.₅O₂ and ZrO₂ on one electrode, beyond the usual shift between those films, 30% of the barriers differed by over 0.25 eV (14% of their mean), and the worst by 2.5 eV, which can reverse the change on switching. So such a difference may come from the face that was found, and not from the film or electrode.", "numerical_checks": {"polarised_upwards": "The relaxation took 5 DFT points, and left a largest force of 0.016 eV/Å. A single point with spin ended with no moment over 0.05 µB. A finer k-mesh moves PBEsol's barriers by up to 0.023 eV (0.6% of its gap), and the voltage across the film from -0.360 to -0.343 V (by 5%).", "polarised_downwards": "The relaxation took 6 DFT points, and left a largest force of 0.019 eV/Å. A single point with spin ended with no moment over 0.05 µB. A finer k-mesh moves PBEsol's barriers by up to 0.013 eV (0.3% of its gap), and the voltage across the film from -0.750 to -0.769 V (by 3%)."}, "the_film's_bulk": {"lattice": "stress-free", "atoms_in_its_cell": 12, "that_cell's_r²SCAN+rVV10_edges_A": [5.245, 5.035, 5.057], "angles_deg": [90.0, 90.0, 90.0], "gaps_eV": {"r²SCAN+rVV10": 4.59, "PBEsol": 4.03, "LDA": 3.97, "RPBE": 4.14, "TASK": 5.33, "HSE06": 5.75}, "the_polar_phase's_r²SCAN+rVV10_polarisation_across_the_film_uC_per_cm2": 31.9, "its_PBEsol_optical_permittivity": 5.31}, "the_electrodes": {"crystal": "hcp Ru", "face": "Ru(0001)", "r²SCAN+rVV10_bulk_a_b_c_A": [2.699, 2.699, 4.255], "principal_strains_to_fit_the_film_percent": [2.6, -0.1], "atomic_planes": 6, "atoms_in_its_first_plane": {"Ru": 7}}, "on_switching": {"about": "Each polarity has its own lowest interfaces, so these include any change in their bonding or registry, which a real electrode may not follow. The effective screening length is ε₀ times the barrier's change over the displacement field's, and is negative where that bonding outweighs the imperfect screening.", "the_bottom_electrode": {"electron_barrier_with_the_polarisation_pointing_away_less_towards_it_eV": {"r²SCAN+rVV10": -0.35, "PBEsol": -0.3, "LDA": -0.32, "RPBE": -0.32, "TASK": -0.37, "the_methods_agree_in_sign": "yes", "PBEsol_on_a_finer_k-mesh": -0.31}, "r²SCAN+rVV10_effective_screening_length_A": -0.046}, "the_top_electrode": {"electron_barrier_with_the_polarisation_pointing_away_less_towards_it_eV": {"r²SCAN+rVV10": -0.07, "PBEsol": -0.09, "LDA": -0.08, "RPBE": -0.08, "TASK": -0.03, "the_methods_agree_in_sign": "too close to tell", "PBEsol_on_a_finer_k-mesh": -0.12}, "r²SCAN+rVV10_effective_screening_length_A": -0.009}, "built-in_voltage_as_the_top's_electron_barrier_less_the_bottom's_interpolated_to_no_displacement_field_V": {"r²SCAN+rVV10": -0.59, "PBEsol": -0.5, "LDA": -0.47, "RPBE": -0.54, "TASK": -0.71, "the_methods_agree_in_sign": "yes"}, "mean_of_the_two_electron_barriers_upwards_less_downwards_eV": {"r²SCAN+rVV10": -0.14, "PBEsol": -0.11, "LDA": -0.12, "RPBE": -0.12, "TASK": -0.17, "the_methods_agree_in_sign": "yes"}, "energy_polarised_upwards_less_downwards_J_per_m2": {"r²SCAN+rVV10": -0.45, "PBEsol": -0.48, "LDA": -0.5, "RPBE": -0.47, "the_methods_agree_in_sign": "yes", "PBEsol_on_a_finer_k-mesh": -0.48}, "r²SCAN+rVV10_voltage_on_the_top_electrode_that_would_make_both_equally_stable_to_first_order_V": 0.67}, "what_the_change_does": {"about": "These are against the same capacitor with no change. The changed face was searched afresh, so they include any change in its reconstruction or registry, which can outweigh a small change's own effect.", "without_the_change": "It stays polar, with 109% of the bulk's polarisation across its middle.", "polarised_upwards": {"outcome": "It stays polar, with 79% of the bulk's polarisation across its middle, though at a face it became distorted.", "shift_of_the_top's_electron_barrier_eV": {"r²SCAN+rVV10": -0.76, "PBEsol": -0.64, "LDA": -0.61, "RPBE": -0.67, "TASK": -0.9, "the_methods_agree_in_sign": "yes"}}, "polarised_downwards": {"outcome": "It stays polar, with 127% of the bulk's polarisation across its middle.", "shift_of_the_top's_electron_barrier_eV": {"r²SCAN+rVV10": -0.62, "PBEsol": -0.54, "LDA": -0.51, "RPBE": -0.57, "TASK": -0.71, "the_methods_agree_in_sign": "yes"}}}, "polarised_upwards": {"outcome": "It stays polar, with 79% of the bulk's polarisation across its middle, though at a face it became distorted.", "between_the_outermost_cation_planes_A": 15.11, "barriers_at_the_bottom_and_top_eV": {"HSE06's edges on r²SCAN+rVV10's line-up": {"for_electrons": [2.13, 1.69], "for_holes": [3.59, 4.04]}, "r²SCAN+rVV10": {"for_electrons": [1.71, 1.27], "for_holes": [2.86, 3.3]}, "PBEsol": {"for_electrons": [1.46, 1.1], "for_holes": [2.54, 2.9]}, "LDA": {"for_electrons": [1.41, 1.08], "for_holes": [2.54, 2.88]}, "RPBE": {"for_electrons": [1.53, 1.14], "for_holes": [2.59, 2.98]}, "TASK": {"for_electrons": [2.07, 1.51], "for_holes": [3.23, 3.8]}, "PBEsol_on_a_finer_k-mesh": {"for_electrons": [1.47, 1.12], "for_holes": [2.54, 2.88]}}, "upward_field_in_the_film_MV_per_cm": {"r²SCAN+rVV10": -3.0, "PBEsol": -2.4, "LDA": -2.2, "RPBE": -2.6, "TASK": -3.7}, "r²SCAN+rVV10_in_the_middle": {"upward_polarisation_of_its_structure_at_no_field_uC_per_cm2": 25.3, "upward_displacement_field_uC_per_cm2": 23.9, "strain_across_the_film_percent": 0.3}, "r²SCAN+rVV10_cation_planes_from_the_bottom": {"height_A": [0.0, 2.97, 5.93, 8.88, 11.83, 15.11], "cations'_offset_above_their_layer's_anions_A": [0.12, 0.15, 0.14, 0.14, 0.12, 0.3], "that_offset_in_the_bulk_A": [0.17, 0.17, 0.17, 0.17, 0.17, 0.17], "states_at_the_Fermi_level_per_eV_and_cation": [0.081, 0.0048, 0.00028, 0.00026, 0.0047, 0.14], "nearest_phase_of_each_layer": ["polar upwards", "polar upwards", "polar upwards", "polar upwards", "polar upwards", "distorted"], "cations'_mean_Bader_charge_e": [2.56, 2.67, 2.67, 2.67, 2.67, 2.72]}, "r²SCAN+rVV10_interfaces": {"bottom": {"outermost_cations_to_the_electrode's_first_plane_A": 2.87, "that_plane's_buckling_A": 0.14, "outermost_non-metals'_heights_beyond_those_cations_A": {"O": [0.69, 0.75, 0.79, 0.95]}, "contacts_from_the_film_to_the_electrode": [{"pair": "O–Ru", "per_nm2": 11.0, "shortest_and_mean_A": [1.99, 2.19]}, {"pair": "Zr–Ru", "per_nm2": 17.7, "shortest_and_mean_A": [2.91, 3.41]}, {"pair": "Hf–Ru", "per_nm2": 15.5, "shortest_and_mean_A": [2.99, 3.42]}], "Bader_charge_of_the_electrode's_nearer_half_e_per_nm2": 1.12, "outermost_non-metals'_mean_Bader_charges_e": {"O": -1.25}, "search": "Of 192 structures relaxed on PET-MAD, no other was distinct and low enough to try in DFT."}, "top": {"outermost_cations_to_the_electrode's_first_plane_A": 3.0, "that_plane's_buckling_A": 0.08, "outermost_non-metals'_heights_beyond_those_cations_A": {"O": [-0.18, 0.75, 0.88, 0.89, 0.89, 0.94]}, "contacts_from_the_film_to_the_electrode": [{"pair": "O–Ru", "per_nm2": 11.0, "shortest_and_mean_A": [2.11, 2.15]}, {"pair": "Ta–Ru", "per_nm2": 24.3, "shortest_and_mean_A": [2.44, 3.32]}], "the_film_is_reconstructed_here": "Its outermost cations lie up to 1.7 Å from the bulk's sites, and its atoms under the outermost cations lie up to 0.6 Å from the bulk's sites.", "Bader_charge_of_the_electrode's_nearer_half_e_per_nm2": 1.37, "outermost_non-metals'_mean_Bader_charges_e": {"O": -1.17}, "search": "PET-MAD relaxed 192 structures, and DFT tried 4. In J/m² over the chosen one they had 0.00, 0.41, 0.34, 0.24 in r²SCAN+rVV10, roughly, and 0.00, 0.24, 0.25, 0.39 on PET-MAD."}}, "r²SCAN+rVV10_structure": {"formula": "O50Hf10Zr10Ta4Ru42", "cell_A": [[-3.486, 6.227, 0.0], [-7.27, 0.0, 0.0], [2.083, -1.024, 31.384]], "only_these_atoms_are_printed": "those from 0.7 Å inside the outermost cations' planes to 3.7 Å outside", "atoms_x_y_z_A": "Ru -5.79 2.94 -2.93; Ru -7.83 4.69 -2.92; Ru -3.77 1.13 -2.90; Ru -6.30 0.37 -2.87; Ru -1.16 1.99 -2.85; Ru -3.25 3.82 -2.81; Ru -5.31 5.58 -2.79; O -7.81 4.44 -0.95; O -1.09 1.61 -0.79; O -5.66 1.06 -0.75; O -3.29 4.18 -0.69; O -5.47 5.33 -0.38; Hf -3.54 6.18 -0.09; Zr -5.20 3.17 -0.08; Zr -7.34 6.21 -0.04; Hf -8.95 3.23 0.21; O -3.53 2.00 0.57; Ta -6.84 4.51 14.57; Ta -3.30 4.46 14.71; O -8.70 4.30 14.93; Ta -3.55 1.34 15.23; O -1.77 1.72 15.86; Ta -7.09 1.51 15.92; O -4.04 3.19 15.98; O -6.45 5.68 15.99; O -5.20 0.83 16.00; O -3.62 5.80 16.05; Ru -2.13 1.66 18.07; Ru -6.29 5.21 18.08; Ru -6.85 2.63 18.08; Ru -4.86 0.73 18.10; Ru -4.20 3.41 18.11; Ru -8.85 4.30 18.14; Ru -3.66 6.00 18.14"}}, "polarised_downwards": {"outcome": "It stays polar, with 127% of the bulk's polarisation across its middle.", "between_the_outermost_cation_planes_A": 14.76, "barriers_at_the_bottom_and_top_eV": {"HSE06's edges on r²SCAN+rVV10's line-up": {"for_electrons": [2.49, 1.62], "for_holes": [3.27, 4.14]}, "r²SCAN+rVV10": {"for_electrons": [2.06, 1.2], "for_holes": [2.54, 3.4]}, "PBEsol": {"for_electrons": [1.76, 1.01], "for_holes": [2.27, 3.02]}, "LDA": {"for_electrons": [1.73, 1.0], "for_holes": [2.25, 2.98]}, "RPBE": {"for_electrons": [1.85, 1.06], "for_holes": [2.29, 3.09]}, "TASK": {"for_electrons": [2.44, 1.47], "for_holes": [2.89, 3.86]}, "PBEsol_on_a_finer_k-mesh": {"for_electrons": [1.77, 1.01], "for_holes": [2.26, 3.03]}}, "upward_field_in_the_film_MV_per_cm": {"r²SCAN+rVV10": -5.9, "PBEsol": -5.1, "LDA": -4.9, "RPBE": -5.4, "TASK": -6.5}, "r²SCAN+rVV10_in_the_middle": {"upward_polarisation_of_its_structure_at_no_field_uC_per_cm2": -40.4, "upward_displacement_field_uC_per_cm2": -43.2, "strain_across_the_film_percent": 0.0}, "r²SCAN+rVV10_cation_planes_from_the_bottom": {"height_A": [0.0, 2.93, 5.87, 8.82, 11.78, 14.76], "cations'_offset_above_their_layer's_anions_A": [-0.25, -0.2, -0.2, -0.2, -0.2, 0.03], "that_offset_in_the_bulk_A": [-0.17, -0.17, -0.17, -0.17, -0.17, -0.17], "states_at_the_Fermi_level_per_eV_and_cation": [0.13, 0.0068, 0.00036, 0.00017, 0.0033, 0.069], "nearest_phase_of_each_layer": ["polar downwards, but distorted", "polar downwards", "polar downwards", "polar downwards", "polar downwards", null], "cations'_mean_Bader_charge_e": [2.51, 2.67, 2.67, 2.67, 2.67, 2.87]}, "r²SCAN+rVV10_interfaces": {"bottom": {"outermost_cations_to_the_electrode's_first_plane_A": 2.77, "that_plane's_buckling_A": 0.15, "outermost_non-metals'_heights_beyond_those_cations_A": {"O": [-0.38, 0.63, 0.71, 0.77]}, "contacts_from_the_film_to_the_electrode": [{"pair": "O–Ru", "per_nm2": 6.6, "shortest_and_mean_A": [2.04, 2.09]}, {"pair": "Zr–Ru", "per_nm2": 17.7, "shortest_and_mean_A": [2.92, 3.38]}, {"pair": "Hf–Ru", "per_nm2": 13.3, "shortest_and_mean_A": [2.97, 3.27]}], "Bader_charge_of_the_electrode's_nearer_half_e_per_nm2": -0.9, "outermost_non-metals'_mean_Bader_charges_e": {"O": -1.27}, "search": "PET-MAD relaxed 192 structures, and DFT tried 4. In J/m² over the chosen one they had 0.00, 0.05, 0.06, 0.30 in r²SCAN+rVV10, roughly, and 0.00, 0.02, 0.09, 0.31 on PET-MAD."}, "top": {"outermost_cations_to_the_electrode's_first_plane_A": 3.33, "that_plane's_buckling_A": 0.16, "outermost_non-metals'_heights_beyond_those_cations_A": {"O": [0.22, 0.25, 0.61, 1.17, 1.68, 1.74]}, "contacts_from_the_film_to_the_electrode": [{"pair": "O–Ru", "per_nm2": 13.3, "shortest_and_mean_A": [2.01, 2.21]}, {"pair": "Ta–Ru", "per_nm2": 11.0, "shortest_and_mean_A": [3.03, 3.5]}], "Bader_charge_of_the_electrode's_nearer_half_e_per_nm2": 2.49, "outermost_non-metals'_mean_Bader_charges_e": {"O": -1.16}, "search": "PET-MAD relaxed 192 structures, and DFT tried 4. In J/m² over the chosen one they had 0.06, 0.02, 0.05, 0.00 in r²SCAN+rVV10, roughly, and -0.04, -0.03, -0.03, 0.00 on PET-MAD."}}, "r²SCAN+rVV10_structure": {"formula": "O50Ta4Hf10Zr10Ru42", "cell_A": [[-3.486, 6.227, 0.0], [-7.27, 0.0, 0.0], [0.385, 3.878, 31.275]], "only_these_atoms_are_printed": "those from 0.7 Å inside the outermost cations' planes to 3.7 Å outside", "atoms_x_y_z_A": "Ru -8.17 1.99 -2.84; Ru -6.08 0.22 -2.81; Ru -5.50 2.83 -2.80; Ru -2.88 3.73 -2.78; Ru -3.44 1.12 -2.76; Ru -7.62 4.66 -2.74; Ru -4.82 5.64 -2.69; O -5.69 2.67 -0.77; O -7.78 4.32 -0.71; O -4.23 5.94 -0.63; Hf -5.85 4.69 -0.07; Zr -9.68 4.75 -0.06; Zr -7.51 1.80 0.00; Hf -4.01 1.78 0.13; O -2.12 2.52 0.38; O -5.72 0.56 0.57; O -7.15 4.08 14.21; Ta -1.75 2.74 14.63; Ta -5.51 2.89 14.65; O -5.07 0.84 14.72; Ta -6.92 6.07 14.73; O -4.95 4.95 14.98; O -7.30 1.77 15.01; Ta -3.36 5.97 15.02; O -9.48 4.49 15.37; O -2.62 1.66 15.92; O -7.21 5.45 16.44; O -5.27 2.79 16.50; Ru -2.13 2.00 18.01; Ru -7.34 0.24 18.01; Ru -8.76 4.77 18.04; Ru -4.19 3.82 18.11; Ru -4.78 1.18 18.12; Ru -6.73 2.92 18.12; Ru -6.19 5.60 18.17"}}, "run_times": ["r²SCAN+rVV10 relaxation of the film's bulk crystal in VASP (12 atoms): 830 s on 32 vCPUs (AMD EPYC).", "r²SCAN+rVV10, PBEsol, LDA, RPBE, TASK band edges of the film's bulk crystal in VASP (12 atoms): 117 s on 32 vCPUs (AMD EPYC).", "HSE06 band edges of the film's bulk crystal in VASP (12 atoms): 3,415 s on 32 vCPUs (AMD EPYC).", "r²SCAN+rVV10 Berry phases and PBEsol optical permittivity of the film's bulk crystal in VASP (12 atoms): 938 s on 32 vCPUs (AMD EPYC).", "r²SCAN+rVV10 relaxation of an electrode's bulk crystal in VASP (2 atoms): 217 s on 16 vCPUs (AMD EPYC).", "search for an interface's structure with the learned potential PET-MAD, 4 runs (78 to 80 atoms): 348 to 550 s each on 32 vCPUs (AMD EPYC).", "first relaxation of a capacitor with the learned potential PET-MAD, 15 runs (90 to 116 atoms): 14 to 31 s each on 8 vCPUs (AMD EPYC, Intel Xeon).", "r²SCAN+rVV10 relaxation of a capacitor in VASP, with steps from PET-MAD, 15 runs (90 to 116 atoms): 1,007 to 3,740 s each on 32 vCPUs (AMD EPYC, Intel Xeon).", "r²SCAN+rVV10 single point of a capacitor in VASP, with Bader charges by critic2, 3 runs (114 to 116 atoms): 701 to 2,081 s each on 32 vCPUs (AMD EPYC, Intel Xeon).", "PBEsol, LDA, RPBE single points of a capacitor in VASP, 3 runs (114 to 116 atoms): 752 to 1,346 s each on 32 vCPUs (AMD EPYC, Intel Xeon).", "PBEsol single point of a capacitor in VASP, 3 runs (114 to 116 atoms): 959 to 1,480 s each on 32 vCPUs (AMD EPYC, Intel Xeon).", "r²SCAN+rVV10 single point of a capacitor with spin in VASP, 3 runs (114 to 116 atoms): 1,820 to 3,060 s each on 32 vCPUs (AMD EPYC, Intel Xeon).", "TASK single point of a capacitor in VASP, 3 runs (114 to 116 atoms): 727 to 983 s each on 32 vCPUs (AMD EPYC, Intel Xeon).", "r²SCAN+rVV10 band edges and Berry phase of a crystal that repeats the film's middle in VASP, 3 runs (12 atoms): 73 to 129 s each on 32 vCPUs (AMD EPYC)."]}